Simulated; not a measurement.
{"formula": "AuAlSe2", "space_group": "I-42m", "property": "spin–orbit splittings at the band edges", "method": {"name": "r²SCAN with spin–orbit coupling", "program": "dft", "known_error": "In our tests on 11 semiconductors with no atom heavier than tellurium, r²SCAN's split-off energies were typically 5% under the measured ones (in Carrier and Wei, arXiv:cond-mat/0403409), while its gaps are usually too narrow, and its spin splittings have had only one test against measurement (Sakano et al., arXiv:1205.3005)."}, "notes": ["The bands, and so the gap, were made self-consistent with spin–orbit coupling, with no atom moved.", "Coordinates of k are in the reciprocal axes of the conventional cell.", "The remaining notes are on the crystal's structure and ground state.", "The gap in r²SCAN+rVV10 is typically 20 to 30% too narrow, by our tests.", "With spin–orbit coupling a gap in r²SCAN+rVV10 is usually too narrow, so it needn't be nearer the real one than the gap without."], "caution": "The crystal's structure or ground state is in some doubt; see the notes after the results.", "values": {"r²SCAN_gap_without_the_coupling_eV": 2.31, "r²SCAN_gap_with_the_coupling_eV": 2.07, "valence_top_at": "near k = (0.17, 0, 1)", "conduction_bottom_at": "near k = (0.09, 0.09, 1)", "valence_spin_splitting_meV": 110, "conduction_spin_splitting_meV": 170, "conduction_spin_splitting_coefficient_α_eV_Å": 0.83}, "structure": {"cell": {"a": 5.603, "c": 12.926}, "sites": [["Au", "4e", 0, 0, 0.1084], ["Al", "4d", 0, 0.5, 0.25], ["Se", "8i", 0.2007, 0.2007, 0.3612]], "relaxed_in": "r²SCAN+rVV10", "starting_structure": "a calculated one from the Open Quantum Materials Database"}, "ground_state": {"method": "r²SCAN+rVV10", "program": "dft", "energy_above_hull_meV_per_atom": 91, "magnetic_order": "none"}, "notes_on_the_results": {"notes": ["Without the coupling, neither edge is a threefold level that lies clear of the other bands, so no split-off energy is given.", "Spins at the valence edge: the band's two branches lie 106 meV apart. The edge lies 0.187 Å⁻¹ from the zone-boundary point k = (0, 0, 1), where time reversal makes them meet, and 71 meV higher than the band there. The mean of the two branches is higher at the edge too, and without the coupling the edge already lies 0.18 Å⁻¹ from that point. So it has been moved by something besides the splitting, and no linear coefficient describes it. Close to that point the band's branches part by 2αk, with α of 0.41 eV Å across [0 0 1] and next to nothing along it, which doesn't count as the edge's.", "Spins at the conduction edge: the band's two branches lie 167 meV apart. The edge lies 0.149 Å⁻¹ from the zone-boundary point k = (0, 0, 1), where time reversal makes them meet, and 49 meV lower than the band there. Near that point they part by 2αk, with a linear coefficient α of 0.83 eV Å across [0 0 1] and next to nothing along it. The spins turn the opposite way to k as k goes round the point, in Dresselhaus's pattern. Their component along any one axis makes up at most 50% of their squared length, with each direction of k weighted by its splitting squared. Rashba's pattern makes up 0% of the spins' squared length, with the same weights.", "The remaining notes are on the crystal's structure and ground state.", "Another structure of this formula, one built by analogy with a form of AuAlTe₂, in space group Ibam, lies 90 meV per atom below the crystal."]}, "run_times": {"this_property": ["r²SCAN single point, 2 runs (8 atoms): 8 s (75 k-points) and 15 s (200 k-points) on 4 vCPUs (Intel Xeon).", "r²SCAN single point with band energies, 4 runs (8 atoms, 75 k-points): from 11 s (bands at 15 k-points) to 18 s (bands at 20 k-points) on 4 vCPUs (Intel Xeon), summing to 63 s.", "r²SCAN+SOC single point with band energies (8 atoms, 75 k-points, with a search for the band edges over many further k-points): 33 s on 16 vCPUs (Intel Xeon).", "Together these used 15 vCPU-minutes."]}}